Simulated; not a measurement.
{"formula": "HfNbMo4", "space_group": "Cmmm", "property": "electric field gradients and quadrupole couplings", "method": {"name": "r²SCAN", "program": "dft", "known_error": "In our tests on 74 crystals, 83 quadrupole couplings of various elements lay typically 10% from the measured ones, and within 25% four times in five, though small ones can be far off."}, "notes": ["The gradients are for atoms at rest. Vzz is the tensor's principal value of largest size. A coupling is the size of eQVzz/h, for the isotope's tabulated quadrupole moment Q (Stone, IAEA, INDC(NDS)-0833, 2021). A site's number counts its element's sites in the structure's order.", "Spin–orbit coupling is left out, which can move the gradients at and beside Hf. In our tests it moved some heavy elements' by next to nothing, and Bi's in Bi₂Se₃ by over half."], "caution": "Some of these results are doubtful; see the notes after them.", "values": {"sites": {"Hf": {"Vzz_1e21_V_per_m2": -3.1, "asymmetry": 0.86, "isotope": "177Hf", "quadrupole_coupling_size_MHz": 253, "highest_NQR_line_MHz": 49.9}, "Nb": {"Vzz_1e21_V_per_m2": 0.59, "asymmetry": 0.48, "Vzz_axis": "along c", "isotope": "93Nb", "quadrupole_coupling_size_MHz": 4.54, "highest_NQR_line_MHz": 0.743}, "Mo1": {"Vzz_1e21_V_per_m2": -1.84, "asymmetry": 0.59, "isotope": "95Mo", "quadrupole_coupling_size_MHz": 0.98, "highest_NQR_line_MHz": 0.277}, "Mo2": {"Vzz_1e21_V_per_m2": -1.23, "asymmetry": 0.49, "isotope": "95Mo", "quadrupole_coupling_size_MHz": 0.654, "highest_NQR_line_MHz": 0.188}}}, "structure": {"cell": {"a": 4.522, "b": 9.83, "c": 4.529}, "sites": [["Hf", "2a", 0, 0, 0], ["Nb", "2c", 0.5, 0, 0.5], ["Mo", "4i", 0, 0.3242, 0], ["Mo", "4j", 0, 0.1744, 0.5]], "relaxed_in": "r²SCAN", "starting_structure": "a calculated one from the Alexandria database"}, "ground_state": {"method": "r²SCAN", "program": "dft", "energy_above_hull_meV_per_atom": 30, "magnetic_order": "none"}, "notes_on_the_results": {"notes": ["At Nb, a coarser mesh of k-points changes the gradient by 23%.", "By Löwdin's projections, Nb's d orbitals hold 4.24 electrons, and dxy + dx²−y² − (dxz + dyz)/2 − dz² is +0.02, with z along the axis of Vzz. These counts move charge from anions to cations, so they compare only between sites with like neighbours, and to about 0.03 electron. A positive imbalance makes Vzz more positive, but uneven p orbitals, which aren't counted, often outweigh it.", "At Hf, Mo1 and Mo2, a coarser mesh of k-points may change the gradient by up to a quarter, or by 0.04 × 10²¹ V/m² where it is small.", "Where the asymmetry is near 1, Vzz's sign and axis say little."]}, "run_times": {"this_property": ["r²SCAN single point with electric field gradients (6 atoms, 3,888 k-points): 22 s on 16 vCPUs (AMD EPYC).", "r²SCAN single point with electric field gradients (6 atoms, 1,890 k-points): 36 s on 4 vCPUs (AMD EPYC).", "r²SCAN single point (6 atoms, 900 k-points): 23 s on 4 vCPUs (AMD EPYC).", "Together these used 9.8 vCPU-minutes."]}}